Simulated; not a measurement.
{"formula": "Sr2V2O7", "space_group": "P-1", "property": "electric field gradients and quadrupole couplings", "method": {"name": "r²SCAN", "program": "dft", "known_error": "In our tests on 74 crystals, 83 quadrupole couplings of various elements lay typically 10% from the measured ones, and within 25% four times in five, though small ones can be far off."}, "notes": ["The gradients are for atoms at rest. Vzz is the tensor's principal value of largest size. A coupling is the size of eQVzz/h, for the isotope's tabulated quadrupole moment Q (Stone, IAEA, INDC(NDS)-0833, 2021). A site's number counts its element's sites in the structure's order.", "The remaining notes are on the crystal's structure and ground state.", "In our tests on thirteen oxides of pentavalent V, the gap in r²SCAN was from 13% narrower than the measured one to 30% wider, and more often wider."], "caution": "Some of these results are doubtful; see the notes after them.", "values": {"sites": {"Sr1": {"Vzz_1e21_V_per_m2": -3.53, "asymmetry": 0.97, "isotope": "87Sr", "quadrupole_coupling_size_MHz": 26.0, "highest_NQR_line_MHz": 3.99}, "Sr2": {"Vzz_1e21_V_per_m2": -6.57, "asymmetry": 0.91, "isotope": "87Sr", "quadrupole_coupling_size_MHz": 48.5, "highest_NQR_line_MHz": 7.51}, "Sr3": {"Vzz_1e21_V_per_m2": -4.2, "asymmetry": 0.8, "isotope": "87Sr", "quadrupole_coupling_size_MHz": 31.0, "highest_NQR_line_MHz": 4.88}, "Sr4": {"Vzz_1e21_V_per_m2": -5.71, "asymmetry": 0.9, "isotope": "87Sr", "quadrupole_coupling_size_MHz": 42.1, "highest_NQR_line_MHz": 6.53}, "V1": {"Vzz_1e21_V_per_m2": -2.85, "asymmetry": 0.66, "Vzz_axis": "at 12° to its shortest bond (to O)", "isotope": "51V", "quadrupole_coupling_size_MHz": 3.59, "highest_NQR_line_MHz": 0.734}, "V2": {"Vzz_1e21_V_per_m2": -1.96, "asymmetry": 0.8, "Vzz_axis": "towards a neighbouring O", "isotope": "51V", "quadrupole_coupling_size_MHz": 2.47, "highest_NQR_line_MHz": 0.493}, "V3": {"Vzz_1e21_V_per_m2": 3.52, "asymmetry": 0.95, "Vzz_axis": "at 75° to its shortest bond (to O)", "isotope": "51V", "quadrupole_coupling_size_MHz": 4.42, "highest_NQR_line_MHz": 0.855}, "V4": {"Vzz_1e21_V_per_m2": -3.42, "asymmetry": 0.83, "Vzz_axis": "at 14° to its shortest bond (to O)", "isotope": "51V", "quadrupole_coupling_size_MHz": 4.3, "highest_NQR_line_MHz": 0.854}, "O1": {"Vzz_1e21_V_per_m2": -2.41, "asymmetry": 0.51, "isotope": "17O", "quadrupole_coupling_size_MHz": 1.49, "highest_NQR_line_MHz": 0.428}, "O2": {"Vzz_1e21_V_per_m2": 1.89, "asymmetry": 0.96, "isotope": "17O", "quadrupole_coupling_size_MHz": 1.17, "highest_NQR_line_MHz": 0.312}, "O3": {"Vzz_1e21_V_per_m2": 1.75, "asymmetry": 0.81, "isotope": "17O", "quadrupole_coupling_size_MHz": 1.09, "highest_NQR_line_MHz": 0.296}, "O4": {"Vzz_1e21_V_per_m2": 3.08, "asymmetry": 0.85, "isotope": "17O", "quadrupole_coupling_size_MHz": 1.91, "highest_NQR_line_MHz": 0.517}, "O5": {"Vzz_1e21_V_per_m2": -2.67, "asymmetry": 0.7, "isotope": "17O", "quadrupole_coupling_size_MHz": 1.65, "highest_NQR_line_MHz": 0.459}, "O6": {"Vzz_1e21_V_per_m2": -2.44, "asymmetry": 0.79, "isotope": "17O", "quadrupole_coupling_size_MHz": 1.51, "highest_NQR_line_MHz": 0.414}, "O7": {"Vzz_1e21_V_per_m2": -1.64, "asymmetry": 0.89, "isotope": "17O", "quadrupole_coupling_size_MHz": 1.01, "highest_NQR_line_MHz": 0.273}, "O8": {"Vzz_1e21_V_per_m2": -1.7, "asymmetry": 0.82, "isotope": "17O", "quadrupole_coupling_size_MHz": 1.05, "highest_NQR_line_MHz": 0.287}, "O9": {"Vzz_1e21_V_per_m2": 3.22, "asymmetry": 0.81, "isotope": "17O", "quadrupole_coupling_size_MHz": 1.99, "highest_NQR_line_MHz": 0.543}, "O10": {"Vzz_1e21_V_per_m2": -2.23, "asymmetry": 0.77, "isotope": "17O", "quadrupole_coupling_size_MHz": 1.38, "highest_NQR_line_MHz": 0.38}, "O11": {"Vzz_1e21_V_per_m2": -2.43, "asymmetry": 0.91, "isotope": "17O", "quadrupole_coupling_size_MHz": 1.5, "highest_NQR_line_MHz": 0.403}, "O12": {"Vzz_1e21_V_per_m2": -2.25, "asymmetry": 0.81, "isotope": "17O", "quadrupole_coupling_size_MHz": 1.39, "highest_NQR_line_MHz": 0.381}, "O13": {"Vzz_1e21_V_per_m2": -2.59, "asymmetry": 0.62, "isotope": "17O", "quadrupole_coupling_size_MHz": 1.61, "highest_NQR_line_MHz": 0.453}, "O14": {"Vzz_1e21_V_per_m2": -2.43, "asymmetry": 0.65, "isotope": "17O", "quadrupole_coupling_size_MHz": 1.5, "highest_NQR_line_MHz": 0.421}}}, "structure": {"cell": {"a": 7.051, "b": 7.098, "c": 12.981, "alpha": 99.21, "beta": 93.59, "gamma": 90.84}, "sites": [["Sr", "2i", 0.0751, 0.3419, 0.3444], ["Sr", "2i", 0.2469, 0.7335, 0.1536], ["Sr", "2i", 0.329, 0.2857, 0.6389], ["Sr", "2i", 0.3656, 0.874, 0.862], ["V", "2i", 0.1581, 0.8188, 0.4172], ["V", "2i", 0.1649, 0.196, 0.0891], ["V", "2i", 0.2205, 0.3987, 0.8909], ["V", "2i", 0.4453, 0.802, 0.6132], ["O", "2i", 0.0088, 0.3266, 0.5455], ["O", "2i", 0.0075, 0.8715, 0.8407], ["O", "2i", 0.0495, 0.9711, 0.3505], ["O", "2i", 0.0732, 0.2826, 0.9722], ["O", "2i", 0.0742, 0.4341, 0.7887], ["O", "2i", 0.3004, 0.6747, 0.3405], ["O", "2i", 0.3013, 0.3628, 0.1651], ["O", "2i", 0.3025, 0.6585, 0.6705], ["O", "2i", 0.3042, 0.9362, 0.5304], ["O", "2i", 0.3089, 0.0091, 0.0534], ["O", "2i", 0.3132, 0.6032, 0.9575], ["O", "2i", 0.3842, 0.3183, 0.4508], ["O", "2i", 0.3914, 0.2525, 0.8405], ["O", "2i", 0.4587, 0.034, 0.2901]], "relaxed_in": "r²SCAN", "starting_structure": "a calculated one from the Materials Project"}, "ground_state": {"method": "r²SCAN", "program": "dft", "energy_above_hull_meV_per_atom": 0, "magnetic_order": "none"}, "notes_on_the_results": {"notes": ["By Löwdin's projections, V1's d orbitals hold 3.30 electrons, and dxy + dx²−y² − (dxz + dyz)/2 − dz² is −0.12, with z along the axis of Vzz; V3's d orbitals hold 3.30 electrons, and dxy + dx²−y² − (dxz + dyz)/2 − dz² is +0.13, with z along the axis of Vzz; V4's d orbitals hold 3.30 electrons, and dxy + dx²−y² − (dxz + dyz)/2 − dz² is −0.10, with z along the axis of Vzz. These counts move charge from anions to cations, so they compare only between sites with like neighbours, and to about 0.03 electron. A positive imbalance makes Vzz more positive, but uneven p orbitals, which aren't counted, often outweigh it.", "Where the asymmetry is near 1, Vzz's sign and axis say little."]}, "run_times": {"this_property": ["r²SCAN single point with electric field gradients (44 atoms, 72 k-points): 58 s on 16 vCPUs (AMD EPYC).", "r²SCAN single point (44 atoms, 72 k-points): 75 s on 16 vCPUs (AMD EPYC).", "Together these used 35 vCPU-minutes."]}}